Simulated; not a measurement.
{"step": "Ti(cyclo[CCHCHCHCHCH])(C6H6)* → Ti(C6H6)* + cyclo[CCHCHCHCHCH]*", "abbreviations": {"C6H6": "benzene, C6H6"}, "face": "TiN(100)", "about": "Part of a network of reactions for the thermal atomic layer deposition of TiN on itself. The slab was cut from the crystal at rev-vdW-DF2's lattice (a = 4.230 Å), and is 6.4 Å thick, with its lowest 50% of atoms held and N and Ti outermost. In rev-vdW-DF2 it had the lowest surface energy of 6 endings with the film's own formula, of 6 low-index faces that aren't polar, each in its smallest cell. In rev-vdW-DF2's tests of this slab with Cl, CO and an adatom, a finer k-mesh than the energies' moved an energy of adsorption by up to 0.03 eV (1.4%), a wider cell (where the site was the same) by 0.010 eV (0.5%), and more held layers by 0.12 eV (6.2%), where the percentages are of those energies' mean size. Its low work function can bring the program's warning of density in the vacuum, but 7.5 Å more vacuum moved the energies of NH₃, NH₂ and Br by under 0.001 eV (0.1% of their binding). Vibrations are taken on a rigid slab, so by the reduced mass the stretch of a bond to one of its N, other than H's, can be a quarter or more too low.", "method": "Plane-wave PAW DFT in our DFT code. rev-vdW-DF2 made the structures and vibrations, from starts that learned potentials proposed, and r²SCAN+rVV10, optB88-vdW and RPBE are single points on those structures. optB88-vdW is close kin to rev-vdW-DF2, so their agreement shows little, and RPBE has no dispersion, so it binds large fragments too weakly. A star marks what is adsorbed. Each fragment is alone in its cell on a clean face, where a film that grows is crowded and rough. Energies are electronic, with no zero-point energy unless they say so. The slab is Ti60N60, with its lowest 60 atoms held, in a cell of 1.34 nm² by 25 Å, with a dipole correction. Its k-mesh is 2×2 shifted for structures and 2×2 shifted for energies, which are extrapolated from a Gaussian smearing of 0.2 eV. Each energy had a search for lower electronic states. rev-vdW-DF2's also tested for a magnet, and the other methods have spin only where it found one. Wavenumbers are with the slab held still, so by the reduced mass the stretch of a bond to one of its atoms is too low, by up to about half where that atom is much the lighter. Reactants and products are each at their lowest found, and apart, from runs that aren't among those timed here. Atoms count as bonded within 1.22 times the sum of their covalent radii plus 0.1 Å, and hollows of different stacking aren't told apart.", "search": "The learned potential PET-MAD began 32 scans, and refined the lowest, which it also tried at 24 other places. Another learned potential climbed from 32 copies of the lowest tops. DFT tried 2 of the lowest paths, and a lower one may exist. Moves between sites and conformers are taken to be faster than the step. One calculator jumped between all these structures, which is the likely cause of any warning on its trajectory's energy.", "known_errors": ["Against 15 barriers of small molecules on Ru, Rh, Ir and NiAl, derived from measurements (three are those of functionals that match molecular beams, one of them RPBE), the mean absolute error was 0.41 eV (46% of the mean size) in rev-vdW-DF2, 0.50 (55%) in r²SCAN+rVV10, 0.35 (39%) in optB88-vdW and 0.16 (18%) in RPBE. On average rev-vdW-DF2 put the 7 from the gas 0.56 eV (77%) too low, the 5 splittings on the surface 0.29 eV (31%) too low and the 3 recombinations 0.28 eV (22%) too high. In rev-vdW-DF2, 29 differences between them of over 0.2 eV (0.87 on average) were 58% off, and 86% had the right sign. So rev-vdW-DF2 missed our pass mark (0.2 eV and 25%, with differences under 50% off and 85% right in sign). RPBE met it. Trends between faces are barely tested. No measured case had a halogen, a precursor or a large ligand, or was on Mo or a silicide.", "In all 26 whole reactions that were checked against tabulated enthalpies (of metal halides, carbonyls and RuO₄), all four methods put the way from the gaseous precursor to the film too far uphill, by a mean 1.6 to 1.9 eV a molecule (47% to 57% of the mean size). Their spread doesn't show this error, and how it's shared among the steps is unknown.", "A random 162 steps were searched again on PET-MAD alone, about three times as hard and from another seed. In rev-vdW-DF2 its top was over 0.1 eV lower (about 14% of a typical barrier) in 24, and that much higher in 11. Only 10 of the lower ones were converged saddles that lead to the products, and those were at most 0.5 eV lower.", "As a test of the program alone, VASP made r²SCAN+rVV10 single points on the same structures for 1099 steps of smaller fragments without spin. Its barriers differed from our DFT code's by a mean 0.004 eV (0.6% of their mean size), and by at most 0.03."], "outcome": "The top is a saddle that was converged on DFT's forces, with a negative curvature along its mode. DFT relaxations from its two sides gave the structures before and after it. Those could stop at 0.05 eV/Å, so either may be a shelf and no true minimum.", "top_above_the_reactants_eV": {"rev-vdW-DF2": 1.35, "r²SCAN+rVV10": 1.32, "optB88-vdW": 1.31, "RPBE": 0.74, "range": "0.61 eV, 52% of their mean size (0.04 eV without RPBE)"}, "reaction_energy_eV": {"rev-vdW-DF2": 1.29, "r²SCAN+rVV10": 1.3, "optB88-vdW": 1.27, "RPBE": 0.44, "range": "0.86 eV, 80% of their mean size (0.03 eV without RPBE)", "signs": "agree"}, "rates": {"about": "By transition-state theory, at kT/h over the highest in free energy of the top and the two sides, with no tunnelling, diffusion or count of equivalent paths. Where two fragments meet, a constant is per site, and is to be multiplied by both coverages. The adsorbate's atoms vibrate harmonically on a rigid slab, with imaginary modes and those under 50 cm⁻¹ raised to that, which understates the entropy of what is loosely bound.", "°C": [200, 300, 400], "forward": {"rev-vdW-DF2_zero_point_change_to_the_top_eV": -0.01, "rev-vdW-DF2_prefactor_over_the_top_at_300_°C_per_s": "8.5e+12", "log10_rate_constant_per_s": {"rev-vdW-DF2": [-1.4, 1.1, 2.9], "r²SCAN+rVV10": [-1.1, 1.4, 3.1], "optB88-vdW": [-1.0, 1.5, 3.2], "RPBE": [5.1, 6.5, 7.5], "range": [6.5, 5.4, 4.6], "range_without_RPBE": [0.4, 0.4, 0.3]}}, "backward": {"rev-vdW-DF2_zero_point_change_to_the_top_eV": 0.0, "rev-vdW-DF2_prefactor_over_the_top_at_300_°C_per_s": "6.5e+11", "log10_rate_constant_per_s": {"rev-vdW-DF2": [11.2, 11.3, 11.4], "r²SCAN+rVV10": [11.6, 11.7, 11.7], "optB88-vdW": [11.4, 11.5, 11.5], "RPBE": [8.6, 9.2, 9.6], "range": [3.0, 2.5, 2.1], "range_without_RPBE": [0.4, 0.4, 0.3]}}}, "in_rev-vdW-DF2": {"apart": {"Ti(cyclo[CCHCHCHCHCH])(C6H6)*": "Ti to 1 N and 4 Ti; C to 1 Ti", "Ti(C6H6)*": "Ti to 1 N and 4 Ti", "cyclo[CCHCHCHCHCH]*": "C to 1 Ti"}, "along_the_path": {"before": {"eV_against_the_top_on_the_structures_mesh": -1.36, "parting_Ti1–C14_Å": 2.21, "bonded": "Ti to 1 N and 4 Ti; C to 1 Ti"}, "top": {"eV_against_the_top_on_the_structures_mesh": 0.0, "parting_Ti1–C14_Å": 4.32, "bonded": "Ti to 1 N and 3 Ti; C to 1 Ti"}, "after": {"eV_against_the_top_on_the_structures_mesh": -0.24, "parting_Ti1–C14_Å": 4.88, "bonded": "Ti to 1 N and 4 Ti; C to 1 Ti"}}, "at_the_top": {"bonds_to_the_slab_Å": {"Ti1–N(s)": [1.98], "Ti1–Ti(s)": [2.62, 2.72, 3.36], "C14–Ti(s)": [2.19]}, "own_bonds_Å": {"Ti1–C2": 2.19, "Ti1–C4": 2.28, "C2–C4": 1.46, "Ti1–C6": 2.34, "C4–C6": 1.4, "Ti1–C8": 2.25, "C6–C8": 1.43, "Ti1–C10": 2.33, "C8–C10": 1.44, "Ti1–C12": 2.33, "C2–C12": 1.44, "C10–C12": 1.4, "C14–C15": 1.41, "C15–C17": 1.4, "C17–C19": 1.4, "C19–C21": 1.4, "C14–C23": 1.41, "C21–C23": 1.4}, "bader_charge_e": -0.08, "bader_charges_e": {"Ti1": 1.24, "C2": -0.23, "C4": -0.17, "C6": -0.12, "C8": -0.2, "C10": -0.13, "C12": -0.11, "C14": -0.33, "C15": -0.06, "C17": -0.04, "C19": -0.04, "C21": -0.04, "C23": -0.06}, "work_function_eV": {"clean": 3.18, "with_it": 3.56}, "d_band_centre_of_the_bonded_atoms_when_clean_eV": 0.79, "moment_of_the_cell_μB": 0.76, "largest_move_of_a_slab_atom_Å": 0.24, "wavenumbers_cm-1": "51i 38 52 62 65 75 84 130 150 164 169 179 299 345 361 377 379 394 439 586 590 598 615 628 692 711 713 750 776 797 831 874 880 902 926 944 954 964 980 987 1003 1005 1047 1055 1070 1114 1129 1146 1171 1266 1291 1309 1313 1378 1394 1404 1427 1441 1470 1543 1552 2971 3000 3055 3060 3073 3084 3088 3089 3093 3109 3122", "structure_Å": "Ti1 0.00 0.00 1.83; C2 -1.70 -0.96 2.82; H3 -2.58 -1.55 2.53; C4 -1.84 0.46 3.10; H5 -2.77 0.97 2.82; C6 -0.80 1.18 3.69; H7 -0.89 2.26 3.82; C8 0.45 0.54 3.97; H9 1.28 1.11 4.39; C10 0.51 -0.90 3.93; H11 1.41 -1.41 4.25; C12 -0.56 -1.63 3.41; H13 -0.47 -2.71 3.32; C14 2.65 -3.38 2.26; C15 3.66 -2.67 2.94; H16 4.28 -1.94 2.40; C17 3.91 -2.82 4.31; H18 4.70 -2.25 4.79; C19 3.12 -3.70 5.07; H20 3.30 -3.81 6.14; C21 2.11 -4.42 4.43; H22 1.49 -5.11 5.01; C23 1.89 -4.26 3.06; H24 1.10 -4.86 2.60; Ti(s) 1.83 -0.31 -0.15; Ti(s) -1.97 1.89 -0.11; Ti(s) -1.35 -1.11 -0.12; N(s) -0.10 0.76 0.01; Ti(s) 2.42 -3.22 0.09"}}, "notes": ["Whatever has over nine atoms other than H is in a wider cell than the rest. Each energy is taken against its own cell's clean slab."], "run_times": ["a search for a fragment's poses with the learned potential PET-MAD (144 atoms): 1,210 s on 16 vCPUs (Intel Xeon).", "a search for a step's saddles with the learned potential PET-MAD (144 atoms): 3,222 s on 16 vCPUs (AMD EPYC).", "rev-vdW-DF2 search for a saddle and its ends in our DFT code, with the learned potential PET-MAD choosing the steps (144 atoms): 5,815 s on 16 vCPUs (Intel Xeon).", "rev-vdW-DF2 relaxation of a slab in our DFT code (120 atoms): 53 s on 16 vCPUs (AMD EPYC).", "rev-vdW-DF2 single point on a slab in our DFT code, with a search for lower electronic states, 3 runs (120 to 144 atoms): 85 to 949 s each on 16 vCPUs (AMD EPYC, Intel Xeon).", "r²SCAN+rVV10 single point on a slab in our DFT code, with a search for lower electronic states, 2 runs (120 to 144 atoms): 297 to 815 s each on 16 vCPUs (Intel Xeon).", "optB88-vdW single point on a slab in our DFT code, with a search for lower electronic states, 2 runs (120 to 144 atoms): 63 to 763 s each on 16 vCPUs (AMD EPYC).", "RPBE single point on a slab in our DFT code, with a search for lower electronic states, 2 runs (120 to 144 atoms): 45 to 487 s each on 16 vCPUs (Intel Xeon).", "searches for saddles and their ends with a learned potential, and not DFT (144 atoms): 38 s on one shared H100.", "rev-vdW-DF2 force constants of an adsorbate by finite differences in our DFT code, 4 runs (144 atoms): 1,405 to 2,220 s each on 16 vCPUs (AMD EPYC)."]}